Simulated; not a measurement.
{"formula": "Rb2Cu2USe4", "space_group": "C2/m", "property": "magnetic ordering temperature, exchange couplings and magnons", "method": {"name": "r²SCAN+rVV10 fit to collinear orders' energies, with a classical Monte Carlo", "program": "The DFT code and UppASD 6.0.2", "known_error": "Our tests had too few crystals with such spins to give its error."}, "notes": ["The couplings are from the energies of collinear orders, with the relaxed crystal held. 14 runs were made, in cells of up to 36 atoms. The k-meshes have 24 to 48 points.", "The Curie–Weiss temperature is much rougher than an ordering temperature, and can have the wrong sign where couplings compete.", "With the same couplings, quantum spins S would have mean-field and Curie–Weiss temperatures (S + 1)/S times as large as these classical ones.", "The remaining notes are on the crystal's structure and ground state.", "A partly filled 5f shell has several states in r²SCAN, and a calculation can end in one that is up to 0.1 eV per atom above the lowest, with another gap and another ranking of the magnetic orders.", "The ground state's moments on uranium are the spins alone, without the orbital moments that spin–orbit coupling brings. The real moments on uranium, and their order, may be quite different, or they may vanish.", "r²SCAN puts the filled 5f levels of uranium too high and the empty ones too low, so the real gap may be much wider than r²SCAN's.", "r²SCAN+rVV10 can choose the wrong magnetic order, or give one to a crystal that really has none."], "caution": "Some of these results are doubtful; see the notes after them.", "structure": {"cell": {"a": 14.896, "b": 4.118, "c": 8.035, "beta": 109.19}, "sites": [["Rb", "4i", 0.136, 0, 0.5609], ["Cu", "4i", 0.3192, 0, 0.0137], ["U", "2a", 0, 0, 0], ["Se", "4i", 0.1988, 0, 0.1695], ["Se", "4i", 0.4783, 0, 0.2323]], "relaxed_in": "r²SCAN+rVV10", "starting_structure": "a calculated one from the Alexandria database"}, "values": {"neel_temperature_K": null}, "ground_state": {"method": "r²SCAN+rVV10", "program": "dft", "energy_above_hull_meV_per_atom": 0, "magnetic_order": "antiferromagnetic"}, "notes_on_the_results": {"notes": ["Because of the f moments of U, none of the figures below is given as a value.", "They are fitted to E = −Σ J e·e over pairs of unit vectors, so a positive J favours parallel spins. There are 4 couplings, out to 8.2 Å, which take in those of longer bonds. Of the couplings, 1 is too small to tell from none, and taken as none. The fit misses the energies by 0.04 meV per spin, where those energies span 16 meV per spin. The spins are U 2.0 μB, by the orders' net moments. Spin–orbit coupling is left out, and the functional describes the f moments of U badly, so what follows may be far from the truth.", "The chief couplings in meV, each with the first atom's number of such neighbours and how their spins lie: U–U +7.54 (2 at 4.12 Å, parallel), −0.66 (4 at 7.73 Å, opposed), +0.14 (2 at 8.24 Å, parallel).", "All of one atom's couplings add up to: U +18.0 meV. In such a sum each counts as positive where it favours this order. In the model, parallel spins lie 2.6 meV per spin above this order, with the structure held.", "In the model this order is stable against every small turn, so no spiral, canting or other order lies lower.", "In a classical Monte Carlo (UppASD) it orders at 23 K, against 70 K in mean field. In one direction its order has next to no stiffness, since its layers or chains are hardly coupled or since couplings cancel, and a lone layer or chain of such spins never quite orders. So the Monte Carlo's figure is only an estimate: the temperature at which the order spreads across the finite sample that was simulated, or across one of its layers. Whether and where the real crystal orders would depend on its anisotropy and on quantum fluctuations, which are left out. The Curie–Weiss temperature is +49 K for these classical spins.", "Magnons, by UppASD's linear spin-wave theory without anisotropy: their band is 33 meV wide, and long waves travel at 4.2 km/s in the fastest direction. The long waves' speed in the slowest direction couldn't be settled.", "The remaining notes are on the crystal's structure and ground state.", "The ground state's band edges weren't searched for again with spin–orbit coupling, so its gap with that may be too wide."]}, "run_times": {"this_property": ["r²SCAN+rVV10 single point, 14 runs (spin-polarised): from 22 s (18 atoms, 48 k-points) to 5.8 min (36 atoms, 24 k-points) on 16 vCPUs (Intel Xeon), summing to 21 min.", "UppASD, classical Heisenberg Monte Carlo temperature scan with the model's ground state and spin waves (2 spins and 8 couplings per cell, supercells of some thousands of spins): 23 s on 16 vCPUs (AMD EPYC).", "Together these used 5.7 vCPU-hours."]}}